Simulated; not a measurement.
{"film": "Mo", "face": "Mo(110)", "precursor": "MoCp(CO)2(NO)", "co_reactants": ["O2", "H2"], "abbreviations": {"CpH": "cyclopentadiene, C5H6", "Cp": "cyclopentadienyl, C5H5"}, "about": "A calculated cycle of thermal atomic layer deposition (ALD), in growth on one face of the film itself, so it says nothing of nucleation on another material. Its values are calculated, and use a measurement only where they say so. The precursor and the process may never have been tried, and volatility wasn't calculated. * marks an adsorbed species, (g) a gas and (s) a solid. Formulas show which atoms are joined, and no multiple bonds.", "caveat": "In rev-vdW-DF2's tests of this slab with Cl, CO and an adatom, a finer k-mesh than the energies' moved an energy of adsorption by up to 0.03 eV (1.5%), a wider cell (where the site was the same) by 0.02 eV (0.8%), and more held layers by 0.02 eV (0.9%), where the percentages are of those energies' mean size. ", "series": ["Thermal ALD on Mo(110) with O2 and then H2, in which the metal's precursor changes", "Thermal ALD on Mo(110) from MoCp(CO)2(NO), in which the co-reactant changes", "Thermal ALD from MoCp(CO)2(NO) and O2 and then H2, in which the film or its face changes"], "conditions": "MoCp(CO)2(NO) at 10 Pa for 2 s, then O2 at 100 Pa for 10 s, then H2 at 100 Pa for 10 s, each followed by 5 s in vacuum.", "method": {"slab": "The slab was cut from the crystal at rev-vdW-DF2's lattice (a = 3.149 Å), and is 6.7 Å thick, with its lowest 50% of atoms held.", "dft": "Plane-wave PAW DFT in our DFT code. Each adsorbed fragment and each step was calculated alone on a slab about 11 to 14 Å wide. Learned potentials proposed poses and paths, and rev-vdW-DF2 gave the structures and the adsorbates' harmonic vibrations. r²SCAN+rVV10, optB88-vdW and RPBE are single points on those. optB88-vdW is close kin to rev-vdW-DF2, so their agreement shows little. RPBE has no dispersion, and can leave a molecule unbound on those structures, which acts as a false barrier to its landing, so its kinetics means little for bulky precursors.", "network": "The steps were listed by rule: the loss of each ligand, the scissions of small fragments, chosen transfers of H and of ligands, and the ways to volatile products. A step outside that list may be faster. A metal complex or silane that any of our cycles doses is taken only in the pose in which it lands, even where a step makes it on the face. Some have a form that is lower by 0.2 to about 2 eV, so such a step can be far too slow. A larger ligand breaks down only by the one or two routes that a rough search with the learned potential PET-MAD found easiest, and takes H in one order. That choice matters: for one Ru precursor, adding other cycles' carbon fragments cut the growth 7 to 600 times, and the precursor's own deposition thousands of times.", "rates": "Harmonic transition-state theory, on the adsorbates' own modes less a saddle's lowest, with those under 50 cm⁻¹ raised to that, and ideal gases with their full entropy. There's no tunnelling, and equivalent paths count once. Diffusion and a molecule's landing in its adsorbed state are assumed to have no barrier. An atom joins or leaves a solid, with no barrier, as a bare adatom. On a flat face a lone one usually lies well above the solid, so the last ligand may leave more easily at a real step or island. A metal atom can also do so with one of the face's O, as at a kink, and in a further run with one halogen. Either can give etching, which may or may not be real. Where DFT's layers of a compound film's own elements, or of Al or Zn, gather into islands, atoms also pass straight between those and the solids, which can speed etching as well as growth, though a step's values are a lone adatom's. Other atoms first have to leave theirs.", "simulation": "Our own mean-field rate equations, with 15 sites a nm² and nothing fitted to measurements, ran from the clean face for up to 100 cycles. Residues can go on building up for thousands, so even a growth that isn't marked as still changing may later fall, or stop. By-products never return, one with a metal, Si or B but no C or H leaves no faster than its vapour pressure in that functional allows (where it isn't also a reactant, and the calculated solids and 100 Pa of O2 can make it up; RPBE's is often many powers of ten above the others', and can give false etching), and the face keeps its structure. In a cycle, residues stay on top and block the face, and a solid that their chemical potentials favour is only noted. The precursor was also run by itself, on the steps that all its cycles on this face share, and once more with its metal's carbides, nitrides, oxides and phosphides free to grow and one atomic layer of the film within reach. Any carbon of its own can also become graphite, with no barrier, in a third such run, and in no other. In those three its own O, and its N except on a nitride, are crowded as its other fragments are. No other solid has a surface of its own, so the model can miss the growth of an oxide that ends a real window. The cycles ended sooner only where they repeated exactly, or were very slow to integrate. Any others are marked as still changing if their deposit varied by over 5% plus 0.005 atoms a nm² in the last 30, unless they swing. A swing's mean can depend on the time steps. Bare foreign adatoms that are under 1e-20 a site name no solid, unless the face also holds islands of them, or bare carbon chains.", "crowding": "A fragment's binding weakens as in DFT's layers of it, or of one with the same two or more atoms other than H, and steeply beyond the densest, which a small cell can make too sharp for a large ligand. Any other, and NH3, is raised by the layer's spreading pressure times its van der Waals footprint, and if it's volatile by at most its binding. Any attraction in DFT's layers is left out, unless single atoms gather into islands. A gas with a calculated vapour pressure counts as volatile above 1e-4 Pa, a sharp switch that can itself start or stop the growth. Only this cycle's own layers lend their curves, so another cycle on this face may crowd the same fragment differently. A molecule that may lie on top of the layer takes almost no room, so one that evaporates slowly can pile up past a layer. A metal complex's saddle is raised as its reactants are, and any other by the mean of its two sides. There are no hydrogen bonds between unlike species, so NH3 and H2O are hindered too much. In 5678 of our rev-vdW-DF2 calculations of a fragment or a saddle in a layer of another, made after this rule was chosen, the mean rise was 0.52 eV, and 0.80 eV by this rule, whose mean error was 0.50 eV (77% of the rises' mean size). 40% of those layers were of O, CO, Cl or F, and 75% on pure metals. A full layer can jam, since a step's products need their whole size in it, which can give a false lack of growth. Growth can be very sensitive to those sizes: making one residue 7% smaller cut one cycle's a hundredfold, and giving fragments that differ only in H their own sizes, in place of one, moved some onsets by over 200 K, in several functionals alike. The model also assumes that H crowds only H, that bare metal atoms crowd only each other, that a co-reactant's own O, N, halogen, Si, B, Al or Zn species crowd only each other (but for O beside a halide or oxide precursor), and that all the rest crowd each other. In DFT's layers those groups do crowd each other. The assumption stands in for a real layer's defects and for reactions on top of it, so the groups' amounts can add up to more than a real face holds. One further run has a single group. Where a layer was calculated in two cells, and its lone fragment binds more strongly in the wider one than in the narrower, that gain is left out, as is any smaller repulsion."}, "checks_against_measurements": ["This model missed our pass mark against published processes (70% of each outcome right, and temperatures within 50 K, better than guessing their median and 75% in order). So did an earlier version, whose cases guided its changes. It ran at its own doses, on flat faces, and is fitted to no case, but wasn't built blind to any. Growth counted, self-limited or not, at any temperature that the paper tried, unless one foreign solid stayed favoured. The figures are rev-vdW-DF2's. Its new cases are too few for a pass. Of 6 processes that grew the metal, it grew it in 3, but all of those are just old cases with one more dose. In 6 that grew an oxide or a nitride, it grew no metal, but nothing else either. For 7 precursors, its temperatures of decomposition were a mean 219 K from the published ones (42% of the absolute temperature; +162 K with its sign), or 120 K (23%; +40 K) if their carbon can become graphite, against 85 K for guessing their median. Many of the published ones are only upper bounds, and one is disputed. On the old cases, which are no test of the changes, it grew the metal in 19 of the 24 that did (RPBE in 4, and rev-vdW-DF2 in 2 if every adsorbate crowds every other), and wrongly in 3 of the 11 that didn't. It was off by 78 K (16%; +58 K) in 18 lowest reported temperatures of growth, against 47 K for guessing, and by 267 K (50%; +255 K) in 8 of decomposition, or 126 K (24%; +37 K) with graphite, against 86 K. Temperatures outside 50 to 650 °C count as those ends, and without graphite 9 of the 15 precursors didn't decompose below 650 °C. Most of the processes that grew the metal burn the ligands of Ru, Rh or Ir, and none confirms the model's growth from a chloride, or of a silicide or an aluminide.", "Against the tabulated enthalpies of 26 whole reactions of 12 precursors (halides, carbonyls and RuO₄), for each molecule of precursor, the mean absolute error was 1.57 eV (47% of the mean size) in rev-vdW-DF2, 1.59 (47%) in r²SCAN+rVV10, 1.94 (57%) in optB88-vdW and 1.76 (52%) in RPBE. Every one was too far uphill in every method, so the methods' spread doesn't show this error. VASP repeated three of them in all but RPBE, and was a further 0.05 to 0.36 eV uphill (2% to 13% of the error). In rev-vdW-DF2, 93 differences between them of over 0.3 eV (5.1 on average) were 15% off, and 95% had the right sign. So rev-vdW-DF2 missed our pass mark (0.5 eV and 15%). For 3 that burn two precursors' ligands, the mean absolute error was 5.53 eV (8.9% of the mean size) in rev-vdW-DF2, 4.46 (7.1%) in r²SCAN+rVV10, 5.67 (9.1%) in optB88-vdW and 4.88 (7.8%) in RPBE. So rev-vdW-DF2 missed our pass mark (the same).", "Against 15 barriers of small molecules on Ru, Rh, Ir and NiAl, derived from measurements (three are those of functionals that match molecular beams, one of them RPBE), the mean absolute error was 0.41 eV (46% of the mean size) in rev-vdW-DF2, 0.50 (55%) in r²SCAN+rVV10, 0.35 (39%) in optB88-vdW and 0.16 (18%) in RPBE. On average rev-vdW-DF2 put the 7 from the gas 0.56 eV (77%) too low, the 5 splittings on the surface 0.29 eV (31%) too low and the 3 recombinations 0.28 eV (22%) too high. In rev-vdW-DF2, 29 differences between them of over 0.2 eV (0.87 on average) were 58% off, and 86% had the right sign. So rev-vdW-DF2 missed our pass mark (0.2 eV and 25%, with differences under 50% off and 85% right in sign). RPBE met it. Trends between faces are barely tested. No measured case had a halogen, a precursor or a large ligand, or was on Mo or a silicide.", "Against 9 binding energies of H, O and small molecules on Ru, Rh and Ir, derived from measurements, the mean absolute error was 0.33 eV (29% of the mean size) in rev-vdW-DF2, 0.49 (43%) in r²SCAN+rVV10, 0.33 (29%) in optB88-vdW and 0.29 (25%) in RPBE. In rev-vdW-DF2, all of them were too strong. RPBE's error is mostly that of NH₃ and two alkanes, which it binds too weakly or not at all. In rev-vdW-DF2, 7 differences between them of over 0.2 eV (0.61 on average) were 25% off, and 100% had the right sign. So rev-vdW-DF2 missed our pass mark (0.2 eV and 25%, with differences under 50% off and 85% right in sign). Trends between faces are barely tested. No measured case had a halogen, a precursor or a large ligand, or was on Mo or a compound."], "this_network": {"fragments": 101, "steps": {"with a saddle": 165, "with no saddle on their lowest proposed path": 4, "with an estimated top": 10}, "layers": 18}, "how_steps_are_given": "Each functional's list is the reaction energy and the barrier (electronic, in eV), and log10 of the rate constant per second at 200, 300 and 400 °C. All are for the bare face, and count from reactants that lie apart, so crowding changes them. A rate is the constant times each reactant's coverage, and a landing's is for one site at its dose's pressure. The bonds and the prefactor are rev-vdW-DF2's, and the prefactor goes with the electronic barrier at 300 °C. The lists of fastest steps rank only scissions, chosen transfers and desorption, and not additions or most other reverse steps, which may be faster.", "cycle": {"simulation": "rev-vdW-DF2's at 375 °C", "outcome": "self-limited growth", "its mean cycle's balance for each Mo atom, to two figures, without traces but with side reactions, which an endless supply of gas can make huge": "MoCp(CO)2(NO)(g) + 5.3 O2(g) → Mo(s) + 5.6 CO2(g) + 1.4 CO(g) + 1.8 H2(g) + 0.34 N2(g) + 0.32 NO(g) + 0.7 H2O(g)", "doubt": "For its gases to leave at 375 °C, the model's crowding has to weaken their binding: NO's by at least 1.5 eV. On a real face they may stay, or react in another way.", "route": "One closed route along that cycle's net flows, for one unit of Mo. Others run beside it, so its net reaction needn't be the balance. On balance this route takes up no H2.", "net": {"reaction": "MoCp(CO)2(NO)(g) + 5 O2(g) → Mo(s) + 6 CO2(g) + CO(g) + 5/2 H2(g) + 1/2 N2(g)", "electronic energy, and free energy at 200, 300 and 400 °C with each gas at 1 bar, in eV": {"rev-vdW-DF2": [-20.53, -23.14, -23.6, -24.07], "r²SCAN+rVV10": [-20.27, -22.87, -23.33, -23.8], "optB88-vdW": [-20.63, -23.24, -23.7, -24.17], "RPBE": [-20.46, -23.07, -23.53, -24.0]}, "agreement": "The functionals agree on the sign at 300 °C, where they differ by up to 0.37 eV, or 2% of its mean size.", "by_other_methods": {"about": "Enthalpy at 298 K, partly from measurement. The gases and the solid's free atoms are in each method, in Gaussians, with rev-vdW-DF2's vibrations. The atoms condense by their elements' measured enthalpies of sublimation (CRC Handbook, 2000), and a compound forms from its elements in rev-vdW-DF2. It has no spin–orbit coupling, whose lowering of a heavy atom would put deposition further downhill. No rate or simulation uses it. Against the tabulated enthalpies of 12 reductions of gaseous halides and oxides by H₂, the mean absolute error was 0.46 eV (20% of the mean size) in ωB97M-V, 0.55 (23%) in ωB97M(2) and 0.35 (15%) in CCSD(T). So ωB97M-V missed our pass mark (0.5 eV and 15%). On the 26 reactions by which the slabs' methods were checked, the mean absolute error was 0.72 eV (21% of the mean size) in ωB97M-V, 0.85 (25%) in ωB97M(2) and 0.32 (9.4%) in CCSD(T). On the 3 that burn ligands, the mean absolute error was 1.68 eV (2.7% of the mean size) in ωB97M-V, 1.68 (2.7%) in ωB97M(2) and 0.32 (2.1%) in CCSD(T) (on the 1 that gave a value). No scored case had Rh or Ir.", "enthalpy_at_25_°C_eV": {"CCSD(T)": -23.22, "ωB97M-V": -23.53, "ωB97M(2)": -22.65}}}, "doses": [{"dose": "MoCp(CO)2(NO)", "sum": "MoCp(CO)2(NO)(g) + N* → MoCpN(CO)* + CO(g) + 1/2 N2(g) + O*", "steps": [{"step": "MoCp(CO)2(NO)(g) → MoCp(CO)2(NO)*", "rev-vdW-DF2": [-6.14, 0.0, 3.7, 3.7, 3.6], "r²SCAN+rVV10": [-6.77, 0.0, 3.7, 3.7, 3.6], "optB88-vdW": [-5.96, 0.0, 3.7, 3.7, 3.6], "RPBE": [-3.51, 0.0, 3.7, 3.7, 3.6]}, {"step": "MoCp(CO)2(NO)* → MoCpN(CO)2* + O*, with no saddle by assumption", "note": "Many starts of MoCp(CO)2(NO)* fell apart as they relaxed on the learned potential PET-MAD, so the simulation lets it split and rejoin with no saddle, beside any path that has one. DFT didn't test that.", "reaction_energy_eV": {"rev-vdW-DF2": -3.84, "r²SCAN+rVV10": -4.08, "optB88-vdW": -3.86, "RPBE": -3.71}}, {"step": "MoCpN(CO)2* → MoCpN(CO)* + CO*", "rev-vdW-DF2": [0.58, 1.05, 2.3, 4.2, 5.6], "r²SCAN+rVV10": [0.51, 1.08, 2.0, 4.0, 5.4], "optB88-vdW": [0.52, 1.01, 2.7, 4.6, 5.9], "RPBE": [0.33, 0.98, 3.0, 4.9, 6.1], "bonds_at_the_saddle": "Mo–C 2.70 Å", "log10_prefactor": 13.5}, {"step": "CO* → CO(g)", "rev-vdW-DF2": [1.97, 1.97, -4.7, -1.1, 1.4], "r²SCAN+rVV10": [2.17, 2.17, -6.7, -2.8, -0.1], "optB88-vdW": [1.91, 1.91, -4.0, -0.5, 1.8], "RPBE": [1.45, 1.45, 0.9, 3.5, 5.3], "log10_prefactor": 16.2}, {"step": "2 N* → N2*", "times": "1/2", "rev-vdW-DF2": [1.97, 2.59, -13.7, -8.9, -5.6], "r²SCAN+rVV10": [2.1, 2.78, -15.8, -10.7, -7.0], "optB88-vdW": [2.07, 2.63, -14.1, -9.3, -5.8], "RPBE": [2.01, 2.6, -13.8, -9.0, -5.6], "bonds_at_the_saddle": "N–N 1.82 Å", "log10_prefactor": 13.8}, {"step": "N2* → N2(g)", "times": "1/2", "rev-vdW-DF2": [1.61, 1.61, -0.6, 2.4, 4.4], "r²SCAN+rVV10": [1.8, 1.8, -2.6, 0.7, 3.0], "optB88-vdW": [1.5, 1.5, 0.6, 3.3, 5.2], "RPBE": [0.78, 0.78, 8.3, 9.7, 10.6], "log10_prefactor": 16.5}]}, {"dose": "O2", "sum": "MoCpN(CO)* + 5 O2(g) + O* → Mo(s) + 6 CO2(g) + 5/2 H2(g) + N*", "steps": [{"step": "MoCpN(CO)* → MoCpN* + CO*", "rev-vdW-DF2": [0.7, 0.82, 4.5, 6.0, 7.1], "r²SCAN+rVV10": [0.72, 0.92, 3.4, 5.2, 6.4], "optB88-vdW": [0.74, 0.75, 5.2, 6.7, 7.7], "RPBE": [0.97, 0.97, 4.1, 5.8, 7.0], "bonds_at_the_saddle": "Mo–C 2.83 Å", "log10_prefactor": 13.2}, {"step": "MoCpN* → MoN* + (Cp)*", "rev-vdW-DF2": [0.29, 0.82, 3.9, 5.4, 6.5], "r²SCAN+rVV10": [0.32, 0.87, 3.4, 5.0, 6.2], "optB88-vdW": [0.32, 0.86, 3.5, 5.1, 6.3], "RPBE": [0.32, 0.91, 2.9, 4.6, 5.9], "bonds_at_the_saddle": "Mo–C 3.71 Å", "log10_prefactor": 12.6}, {"step": "(Cp)* → CHCHCHCHCH*", "rev-vdW-DF2": [-0.53, 0.63, 6.7, 7.8, 8.6], "r²SCAN+rVV10": [-0.61, 0.65, 6.6, 7.7, 8.5], "optB88-vdW": [-0.52, 0.66, 6.4, 7.6, 8.4], "RPBE": [-0.46, 0.69, 6.2, 7.4, 8.2], "bonds_at_the_saddle": "C–C 2.00 Å", "log10_prefactor": 13.4}, {"step": "CHCHCHCHCH* → CHCHCCHCH* + H*", "rev-vdW-DF2": [-0.44, 0.43, 10.5, 11.0, 11.4], "r²SCAN+rVV10": [-0.53, 0.4, 10.7, 11.2, 11.6], "optB88-vdW": [-0.42, 0.48, 9.9, 10.5, 11.0], "RPBE": [-0.38, 0.49, 9.8, 10.5, 10.9], "bonds_at_the_saddle": "C–H 1.54 Å", "log10_prefactor": 14.8}, {"step": "CHCHCCHCH* → CHCHCCH* + CH*", "rev-vdW-DF2": [-0.7, 0.56, 7.8, 8.7, 9.4], "r²SCAN+rVV10": [-0.83, 0.51, 8.3, 9.2, 9.8], "optB88-vdW": [-0.64, 0.67, 6.5, 7.7, 8.6], "RPBE": [-0.72, 0.61, 7.2, 8.2, 9.0], "bonds_at_the_saddle": "C–C 1.90 Å", "log10_prefactor": 13.6}, {"step": "CHCHCCH* → C2H2* + CHC*", "rev-vdW-DF2": [-0.95, 0.41, 8.9, 9.6, 10.1], "r²SCAN+rVV10": [-1.09, 0.4, 9.0, 9.7, 10.2], "optB88-vdW": [-0.95, 0.46, 8.4, 9.2, 9.8], "RPBE": [-0.97, 0.46, 8.4, 9.2, 9.8], "bonds_at_the_saddle": "C–C 1.85 Å", "log10_prefactor": 13.2}, {"step": "O2(g) → O2*", "times": "5", "rev-vdW-DF2": [-1.65, 0.0, 5.2, 5.1, 5.1], "r²SCAN+rVV10": [-1.42, 0.0, 5.2, 5.1, 5.1], "optB88-vdW": [-1.7, 0.0, 5.2, 5.1, 5.1], "RPBE": [-1.24, 0.0, 5.2, 5.1, 5.1]}, {"step": "C2H2* → CHC* + H*", "rev-vdW-DF2": [-0.03, 1.07, 3.5, 5.3, 6.5], "r²SCAN+rVV10": [-0.08, 1.12, 3.0, 4.8, 6.1], "optB88-vdW": [-0.01, 1.1, 3.2, 5.0, 6.3], "RPBE": [0.01, 1.12, 3.0, 4.9, 6.2], "bonds_at_the_saddle": "C–H 1.69 Å", "log10_prefactor": 14.7}, {"step": "CHC* → C2* + H*", "times": "2", "rev-vdW-DF2": [-0.15, 1.0, 3.8, 5.5, 6.6], "r²SCAN+rVV10": [-0.21, 1.02, 3.6, 5.3, 6.5], "optB88-vdW": [-0.14, 1.05, 3.3, 5.1, 6.3], "RPBE": [-0.1, 1.05, 3.3, 5.0, 6.3], "bonds_at_the_saddle": "C–H 1.39 Å", "log10_prefactor": 14.3}, {"step": "MoN* → Mo* + N*", "rev-vdW-DF2": [0.04, 0.52, 7.6, 8.5, 9.2], "r²SCAN+rVV10": [0.01, 0.5, 7.8, 8.7, 9.4], "optB88-vdW": [0.0, 0.49, 7.9, 8.8, 9.4], "RPBE": [-0.03, 0.49, 7.9, 8.8, 9.4], "bonds_at_the_saddle": "Mo–N 2.98 Å", "log10_prefactor": 13.1}, {"step": "O2* → 2 O*, with no saddle by assumption", "times": "5", "note": "Many starts of O2* fell apart as they relaxed on the learned potential PET-MAD, so the simulation lets it split and rejoin with no saddle, beside any path that has one. DFT didn't test that.", "reaction_energy_eV": {"rev-vdW-DF2": -6.85, "r²SCAN+rVV10": -7.38, "optB88-vdW": -6.89, "RPBE": -6.29}}, {"step": "C2* + O* → CCO*", "times": "2", "rev-vdW-DF2": [2.17, 2.7, -15.2, -10.2, -6.7], "r²SCAN+rVV10": [2.36, 2.87, -17.0, -11.7, -8.0], "optB88-vdW": [2.22, 2.74, -15.7, -10.6, -7.0], "RPBE": [1.98, 2.7, -15.2, -10.2, -6.7], "bonds_at_the_saddle": "C–O 1.58 Å", "log10_prefactor": 13.5}, {"step": "CCO* → CO* + C*", "times": "2", "rev-vdW-DF2": [-0.3, 0.84, 4.9, 6.4, 7.5], "r²SCAN+rVV10": [-0.37, 0.89, 4.4, 6.1, 7.2], "optB88-vdW": [-0.3, 0.79, 5.4, 6.9, 7.9], "RPBE": [-0.23, 0.64, 7.0, 8.2, 9.1], "bonds_at_the_saddle": "C–C 1.78 Å", "log10_prefactor": 13.9}, {"step": "CH* + O* → HCO*", "rev-vdW-DF2": [1.84, 2.14, -9.7, -5.7, -2.9], "r²SCAN+rVV10": [2.01, 2.3, -11.4, -7.1, -4.1], "optB88-vdW": [1.86, 2.13, -9.7, -5.7, -2.9], "RPBE": [1.83, 2.15, -9.9, -5.8, -3.0], "bonds_at_the_saddle": "C–O 1.76 Å", "log10_prefactor": 13.1}, {"step": "HCO* → CO* + H*", "rev-vdW-DF2": [-0.12, 0.67, 7.5, 8.6, 9.4], "r²SCAN+rVV10": [-0.16, 0.69, 7.3, 8.4, 9.2], "optB88-vdW": [-0.1, 0.7, 7.2, 8.3, 9.2], "RPBE": [-0.27, 0.53, 9.0, 9.8, 10.4], "bonds_at_the_saddle": "C–H 1.42 Å", "log10_prefactor": 14.5}, {"step": "C* + O* → CO*", "times": "2", "rev-vdW-DF2": [1.73, 2.56, -13.8, -9.0, -5.7], "r²SCAN+rVV10": [1.88, 2.79, -16.1, -11.0, -7.4], "optB88-vdW": [1.71, 2.54, -13.5, -8.8, -5.5], "RPBE": [1.4, 2.42, -12.3, -7.8, -4.7], "bonds_at_the_saddle": "C–O 1.88 Å", "log10_prefactor": 13.5}, {"step": "CO* + O* → CO2*", "times": "6", "rev-vdW-DF2": [1.47, 1.74, -5.9, -2.7, -0.4], "r²SCAN+rVV10": [1.56, 1.86, -7.2, -3.8, -1.3], "optB88-vdW": [1.51, 1.76, -6.1, -2.8, -0.5], "RPBE": [1.58, 1.77, -6.2, -2.9, -0.6], "bonds_at_the_saddle": "C–O 1.66 Å", "log10_prefactor": 12.6}, {"step": "CO2* → CO2(g)", "times": "6", "rev-vdW-DF2": [1.55, 1.55, 0.1, 3.0, 5.0], "r²SCAN+rVV10": [1.77, 1.77, -2.2, 1.0, 3.3], "optB88-vdW": [1.54, 1.54, 0.2, 3.1, 5.1], "RPBE": [0.58, 0.58, 10.5, 11.6, 12.3], "log10_prefactor": 16.7}, {"step": "2 H* → H2*, with no saddle by assumption", "times": "5/2", "note": "Many starts of H2* fell apart as they relaxed on the learned potential PET-MAD, so the simulation lets it split and rejoin with no saddle, beside any path that has one. DFT didn't test that.", "reaction_energy_eV": {"rev-vdW-DF2": 1.01, "r²SCAN+rVV10": 1.13, "optB88-vdW": 0.99, "RPBE": 0.95}}, {"step": "H2* → H2(g)", "times": "5/2", "rev-vdW-DF2": [0.4, 0.4, 10.5, 11.1, 11.6], "r²SCAN+rVV10": [0.49, 0.49, 9.5, 10.3, 10.9], "optB88-vdW": [0.35, 0.35, 11.0, 11.6, 11.9], "RPBE": [0.21, 0.21, 12.6, 12.8, 13.0], "log10_prefactor": 14.7}, {"step": "Mo* → Mo(s)", "reaction_energy_eV": {"rev-vdW-DF2": -1.12, "r²SCAN+rVV10": -1.18, "optB88-vdW": -1.03, "RPBE": -0.99}}]}]}, "competing_reactions": {"fastest_steps_of_each_reactant_and_ligand": {"MoCp(CO)2(NO)*": [{"step": "MoCp(CO)2(NO)* → MoCpN(CO)2* + O*, with no saddle by assumption", "values": "as above"}, {"step": "MoCp(CO)2(NO)* → MoCp(CO)(NO)* + CO*", "rev-vdW-DF2": [-0.04, 0.55, 7.5, 8.5, 9.2], "r²SCAN+rVV10": [-0.13, 0.54, 7.6, 8.6, 9.3], "optB88-vdW": [-0.08, 0.53, 7.6, 8.6, 9.3], "RPBE": [-0.17, 0.59, 7.0, 8.1, 8.9], "bonds_at_the_saddle": "Mo–C 2.58 Å", "log10_prefactor": 13.3}, {"step": "MoCp(CO)2(NO)* → MoCp(CO)2* + NO*", "rev-vdW-DF2": [-0.37, 0.52, 7.4, 8.3, 9.0], "r²SCAN+rVV10": [-0.49, 0.51, 7.4, 8.4, 9.0], "optB88-vdW": [-0.37, 0.53, 7.2, 8.2, 8.9], "RPBE": [-0.38, 0.55, 7.0, 8.0, 8.7], "bonds_at_the_saddle": "Mo–O 2.92 Å", "log10_prefactor": 12.8}, {"step": "MoCp(CO)2(NO)* → MoCp(CO)2(NO)(g)", "rev-vdW-DF2": [6.14, 6.14, -44.8, -33.3, -25.3], "r²SCAN+rVV10": [6.77, 6.77, -51.5, -38.9, -30.0], "optB88-vdW": [5.96, 5.96, -42.8, -31.7, -23.9], "RPBE": [3.51, 3.51, -16.7, -10.2, -5.6], "log10_prefactor": 20.7}], "O2*": [{"step": "O2* → 2 O*", "rev-vdW-DF2": [-6.85, 0.08, 11.6, 11.7, 11.8], "r²SCAN+rVV10": [-7.38, 0.05, 11.9, 12.0, 12.1], "optB88-vdW": [-6.89, 0.08, 11.6, 11.8, 11.9], "RPBE": [-6.29, 0.14, 11.0, 11.2, 11.4], "bonds_at_the_saddle": "O–O 1.30 Å", "log10_prefactor": 12.4}, {"step": "O2* → O2(g)", "rev-vdW-DF2": [1.65, 1.65, -1.2, 1.7, 3.7], "r²SCAN+rVV10": [1.42, 1.42, 1.2, 3.7, 5.4], "optB88-vdW": [1.7, 1.7, -1.8, 1.2, 3.3], "RPBE": [1.24, 1.24, 3.1, 5.3, 6.8], "log10_prefactor": 16.2}], "H2*": [{"step": "H2* → 2 H*", "rev-vdW-DF2": [-1.01, 0.07, 12.9, 12.9, 13.0], "r²SCAN+rVV10": [-1.13, 0.05, 13.0, 13.1, 13.1], "optB88-vdW": [-0.99, 0.09, 12.7, 12.8, 12.8], "RPBE": [-0.95, 0.07, 12.9, 12.9, 12.9], "bonds_at_the_saddle": "H–H 1.02 Å", "log10_prefactor": 13.5}, {"step": "H2* → H2(g)", "values": "as above"}], "(Cp)*": [{"step": "(Cp)* → CHCHCHCHCH*", "values": "as above"}, {"step": "(Cp)* → cyclo[CCHCHCHCH]* + H*", "rev-vdW-DF2": [-0.31, 0.75, 6.2, 7.3, 8.2], "r²SCAN+rVV10": [-0.41, 0.75, 6.2, 7.4, 8.2], "optB88-vdW": [-0.29, 0.8, 5.7, 6.9, 7.8], "RPBE": [-0.27, 0.78, 5.9, 7.1, 8.0], "bonds_at_the_saddle": "C–H 1.51 Å", "log10_prefactor": 14.0}, {"step": "(Cp)* + O* → cyclo[CCHCHCHCH]* + OH*", "rev-vdW-DF2": [0.81, 1.51, -2.2, 0.4, 2.3], "r²SCAN+rVV10": [0.76, 1.51, -2.2, 0.4, 2.3], "optB88-vdW": [0.82, 1.55, -2.6, 0.1, 2.0], "RPBE": [0.83, 1.5, -2.1, 0.5, 2.4], "bonds_at_the_saddle": "C–H 1.58 Å, H–O 1.16 Å", "log10_prefactor": 13.7}], "CO*": [{"step": "CO* → C* + O*", "rev-vdW-DF2": [-1.73, 0.83, 3.9, 5.4, 6.4], "r²SCAN+rVV10": [-1.88, 0.9, 3.1, 4.7, 5.8], "optB88-vdW": [-1.71, 0.82, 4.0, 5.4, 6.4], "RPBE": [-1.4, 1.03, 1.8, 3.6, 4.9], "bonds_at_the_saddle": "C–O 1.88 Å", "log10_prefactor": 12.7}, {"step": "CO* → CO(g)", "values": "as above"}], "NO*": [{"step": "NO* → N* + O*", "note": "Its lowest proposed path had no saddle. Any further barrier is the height of a pose on that path over the lowest one.", "rev-vdW-DF2": [-3.16, 0.0, 13.0, 13.1, 13.1], "r²SCAN+rVV10": [-3.37, 0.0, 13.0, 13.1, 13.1], "optB88-vdW": [-3.22, 0.0, 13.0, 13.1, 13.1], "RPBE": [-3.12, 0.0, 13.0, 13.1, 13.1], "log10_prefactor": 13.1}, {"step": "NO* → NO(g)", "rev-vdW-DF2": [3.82, 3.82, -23.5, -16.5, -11.5], "r²SCAN+rVV10": [3.96, 3.96, -24.9, -17.7, -12.6], "optB88-vdW": [3.8, 3.8, -23.2, -16.2, -11.4], "RPBE": [2.97, 2.97, -14.3, -8.9, -5.1], "log10_prefactor": 17.2}]}, "the_precursor_alone": {"about": "One dose and purge of the precursor on the clean face at 400 °C, in rev-vdW-DF2's simulation.", "gases_given_off_less_taken_up_per_nm2": {"MoCp(CO)2(NO)(g)": -2.1, "CO(g)": 1.9, "H2(g)": 0.34, "N2(g)": 0.014, "HCN(g)": 0.0063}, "left_on_each_nm2": {"O*": 2.4, "MoCpN(CO)*": 1.9, "C2*": 0.4, "C*": 0.21, "N*": 0.11}, "one_of_its_routes": "MoCp(CO)2(NO)(g) → MoCpN(CO)* + CO(g) + O*", "steps": [{"step": "MoCp(CO)2(NO)(g) → MoCp(CO)2(NO)*", "values": "as above"}, {"step": "MoCp(CO)2(NO)* → MoCpN(CO)2* + O*, with no saddle by assumption", "values": "as above"}, {"step": "MoCpN(CO)2* → MoCpN(CO)* + CO*", "values": "as above"}, {"step": "CO* → CO(g)", "values": "as above"}]}, "by_thermodynamics": {"about": "Each reactant's most favourable overall reaction by itself or with the film, whatever its rate, among the calculated solids and this network's gases, by rev-vdW-DF2's free energy at 300 °C.", "MoCp(CO)2(NO)": {"reaction": "33/2 Mo(s) + MoCp(CO)2(NO)(g) → 7 Mo2C(s) + Mo2N(s) + 3/2 MoO2(s) + 5/2 H2(g)", "electronic energy, and free energy at 200, 300 and 400 °C with each gas at 1 bar, in eV": {"rev-vdW-DF2": [-10.91, -11.78, -11.79, -11.84], "r²SCAN+rVV10": [-10.81, -11.68, -11.7, -11.74], "optB88-vdW": [-10.86, -11.73, -11.75, -11.79], "RPBE": [-6.62, -7.49, -7.5, -7.54]}, "agreement": "The functionals agree on the sign at 300 °C, where they differ by up to 4.29 eV, or 40% of its mean size."}, "O2": {"reaction": "Mo(s) + O2(g) → MoO2(s)", "electronic energy, and free energy at 200, 300 and 400 °C with each gas at 1 bar, in eV": {"rev-vdW-DF2": [-6.27, -5.32, -5.13, -4.94], "r²SCAN+rVV10": [-6.48, -5.53, -5.34, -5.15], "optB88-vdW": [-6.56, -5.61, -5.42, -5.23], "RPBE": [-5.19, -4.23, -4.04, -3.86]}, "agreement": "The functionals agree on the sign at 300 °C, where they differ by up to 1.38 eV, or 28% of its mean size."}, "H2": "none"}, "decomposition_in_the_gas": {"method": "Single points in Gaussian bases in our DFT code, on PBE0-D3(BJ) structures, for the single steps that a search with the learned potential OrbMol-v2 found likeliest. Saddles have transition-state theory's rates, and bonds that break without one a ceiling, from rejoining at every collision. The rates are for 10 Pa of the vapour in 100 Pa of N2, and are forward ones alone, so less is lost where the products rejoin. Surfaces, chains and routes of several steps aren't counted, and can be far faster. Against 5 measured rates of silanes' and aluminium alkyls' eliminations at high pressure, the rates were off by a mean factor of 18.1 in ωB97M-V, 19.8 in PBE0-D3(BJ) and 86.0 in r²SCAN-D4. As free-energy barriers, in ωB97M-V, 8 differences between them of over 0.2 eV (0.68 on average) were 29% off, and 100% had the right sign. So ωB97M-V missed our pass mark (tenfold, with differences under 50% off and 85% right in sign). No transition metal's rate was checked, nor the slowing at low pressure. These rates aren't in the simulation.", "MoCp(CO)2(NO)": {"fastest_at_400_°C": "MoCp(CO)2(NO) → MoCp(CO)(NO) + CO", "log10 of a ceiling on the calculated channels' forward rate per second at 200, 300 and 400 °C": {"ωB97M-V": [-3.8, 0.0, 2.7], "PBE0-D3(BJ)": [-7.1, -2.7, 0.4], "r²SCAN-D4": [-8.1, -3.5, -0.3], "ωB97M(2)": [-5.1, -1.0, 1.8], "CCSD(T)": [-4.5, -0.5, 2.2]}}, "O2": {"fastest_at_400_°C": "O2 → 2 O", "log10 of a ceiling on the calculated channels' forward rate per second at 200, 300 and 400 °C": {"ωB97M-V": [-48.3, -38.7, -32.0], "PBE0-D3(BJ)": [-49.1, -39.4, -32.5], "r²SCAN-D4": [-51.4, -41.2, -34.1], "ωB97M(2)": [-47.9, -38.4, -31.7], "CCSD(T)": [-45.8, -36.6, -30.2]}}, "H2": {"fastest_at_400_°C": "H2 → 2 H", "log10 of a ceiling on the calculated channels' forward rate per second at 200, 300 and 400 °C": {"ωB97M-V": [-39.8, -31.6, -25.8], "PBE0-D3(BJ)": [-38.0, -30.1, -24.5], "r²SCAN-D4": [-39.4, -31.3, -25.6], "ωB97M(2)": [-39.8, -31.6, -25.8], "CCSD(T)": [-40.2, -31.9, -26.1]}}}}, "simulated_growth": {"about": "Simulated every 25 °C. Growth is the metal's atoms a nm² in the last cycle, and counts from 0.15. It's unlimited, as in chemical vapour deposition, if it's over 30 or if a dose of the precursor by itself still deposits over a quarter as much after 200 to 1,900 s of it, on the shared steps, which lack any traps or routes that this cycle's add. That deposit may then still be changing, by tenfold or more. What one reactant deposits otherwise is named at about that share, and etching is a net loss of the metal. Such rates assume an endless supply of gas. Self-limited growth needn't be saturated, since the cycle may clear the residues that stop a reactant by itself. A window is where growth is self-limited, the metal's share of the deposit is within 9 at.% of the film's, the precursor doesn't go on depositing with its residues, and no foreign solid is named. One is named only if it's favoured at the end of every dose (in unlimited growth, of the precursor's), among the elements and the incomplete set of compounds, nearly all binary, that were calculated. The face also has to hold over one atom a nm² of each of its foreign elements, even if only in whole ligands, so a solid may be favoured within a window too. Of several, the one that gains most for each of its atoms is named, though another may be more stable. Where the cycles swing, and no solid passes that test in all of them, one that passes it in over half of them is named. Wherever growth passed those tests as self-limited, up to five cycles were also run with the precursor's dose 100 times as long, and likewise with that of any co-reactant with Al or Zn. The precursor's part of a deposit is its metal, and that co-reactant's is all the rest. Unless that part was then under 4.5 atoms a nm², or under 7.5 times the usual growth, whole runs followed with the dose 10 and 100 times as long, and one that swings gives its mean. A rise from one length to the next is steep if each usual dose's length adds over 0.15 atoms a nm², and over a quarter of the usual growth. Growth doesn't count as self-limited where that part passes 45 atoms a nm² (80 for the precursor on a metal, with a co-reactant of Si or B, or with one of Al or Zn where the precursor alone deposits under 0.15) with or after a steep rise, even if it then levels off. Where the hundredfold dose gave under 45, but over 13.5 and over 22.5 times the usual growth, a dose 1,000 times as long was run too, which counts only if its own rise is steep. All those runs start from the clean face, which a longer dose can poison sooner, so a rise can be missed. The amounts are given up to 400 °C, and not for the further runs. All four functionals put every checked deposition from a halide, a carbonyl or RuO4 too far uphill, by about half of its enthalpy's mean size, so a lack of growth, or etching, may be false even where they agree.", "doubt": "The precursor's carbon has no sink in the model's main runs, so any that stays shuts the face, and limits the growth by assumption. A lack of deposition by the precursor alone, or a window's upper end, is therefore no sign that it's stable. In the other limit, if its carbon can also become graphite with no barrier, which may be too easy, the precursor alone first goes on depositing at 575 °C in rev-vdW-DF2. Only bare C atoms and chains become graphite, so any other fragments can jam the face, and delay that by over 100 K. At 375 to 400 °C in rev-vdW-DF2; 375 to 400 °C in r²SCAN+rVV10; 325 °C in optB88-vdW; 325 °C in RPBE the cycles don't settle, but swing, and their mean is given. Such swings need the model's uniform layer, and may not be real. Near or below the simulated amounts of O*, DFT's layers rebuild the face or react, so their saturation is unsure, and a real face may go on reacting. Whether rev-vdW-DF2 has a window rests on which adsorbates are assumed to crowd each other.", "rev-vdW-DF2": {"outcomes": {"50 to 275 °C": "no growth of Mo, with solid MoO2 favoured", "300 °C": "self-limited growth, with solid MoO2 favoured", "325 to 650 °C": "self-limited growth"}, "°C": [100, 150, 200, 250, 300, 350, 400], "Mo in a cycle": [0, 0, 0, 0.0074, 0.71, 1.3, 2.3], "Mo from the precursor alone, with no sink for its carbon": [0, 0, 0, 0, 0, 0, 0], "Mo from the precursor alone, if its residues can form solids, and its carbon graphite, with no barrier": [0, 0, 0, 0, 0, 0, 0], "still_changing_in_the_last_cycle": "225 °C", "earlier_cycles_that_did_grow_where_the_last_doesn't,_if_ten_or_more": {"225 °C": 14, "250 °C": 15, "275 °C": 20}, "where_the_layer_swings_from_cycle_to_cycle_so_that_the_last_ones'_mean_is_given": "325 to 400 °C", "C left in broken ligands by its first dose": [0, 0, 0, 0, 0.03, 0.19, 1.0], "at_275_°C_where_the_cycles_give_no_growth": {"left_on_each_nm2": {"O*": 14, "N*": 8.9, "MoCpN(CO)2*": 0.083}, "most_limiting_step": "NO* → NO(g), in the dose and purge of O2. Its barrier on the bare face is 3.82 eV. Made ten times faster both ways, it raises the growth a few cycles later from 0.062 to 0.14, the most of 28 tried that pile up no residue. Over the last 20 of 200 more cycles the mean growth is 0.54 with that haste, and 0.062 without."}}, "r²SCAN+rVV10": {"outcomes": {"50 to 300 °C": "no growth of Mo, with solid MoO2 favoured", "325 to 350 °C": "self-limited growth, with solid MoO2 favoured", "375 °C": "self-limited growth, with solid Mo2C favoured", "400 to 650 °C": "self-limited growth"}, "°C": [100, 150, 200, 250, 300, 350, 400], "Mo in a cycle": [0, 0, 0, 0.017, 0.13, 0.49, 1.3], "Mo from the precursor alone, with no sink for its carbon": [0, 0, 0, 0, 0, 0, 0], "Mo from the precursor alone, if its residues can form solids, and its carbon graphite, with no barrier": [0, 0, 0, 0, 0, 0, 0], "still_changing_in_the_last_cycle": "300 °C", "earlier_cycles_that_did_grow_where_the_last_doesn't,_if_ten_or_more": {"300 °C": 72}, "where_the_layer_swings_from_cycle_to_cycle_so_that_the_last_ones'_mean_is_given": "375 to 450 °C", "C left in broken ligands by its first dose": [0, 0, 0, 0, 0.0051, 0.04, 0.24], "at_300_°C_where_the_cycles_give_no_growth": {"left_on_each_nm2": {"O*": 14, "N*": 5.2, "MoCpN(CO)2*": 0.85, "MoCpN(CO)*": 0.23}, "most_limiting_step": "MoCp(CO)2(NO)* → MoCp(CO)(NO)* + CO*, in the dose and purge of O2. Its barrier on the bare face is 0.54 eV. Made ten times faster both ways, it raises the growth a few cycles later from 0.13 to 0.54, the most of 25 tried that pile up no residue. Over the last 20 of 200 more cycles the mean growth is 0.27 with that haste, and 0.095 without."}}, "optB88-vdW": {"outcomes": {"50 to 275 °C": "no growth of Mo, with solid MoO2 favoured", "300 °C": "self-limited growth, with solid MoO2 favoured", "325 to 650 °C": "self-limited growth"}, "°C": [100, 150, 200, 250, 300, 350, 400], "Mo in a cycle": [0, 0, 0, 0.014, 0.75, 1.5, 2.4], "Mo from the precursor alone, with no sink for its carbon": [0, 0, 0, 0, 0, 0, 0], "Mo from the precursor alone, if its residues can form solids, and its carbon graphite, with no barrier": [0, 0, 0, 0, 0, 0, 0], "still_changing_in_the_last_cycle": "250 °C", "earlier_cycles_that_did_grow_where_the_last_doesn't,_if_ten_or_more": {"250 °C": 12, "275 °C": 18}, "where_the_layer_swings_from_cycle_to_cycle_so_that_the_last_ones'_mean_is_given": "325 to 350 °C", "C left in broken ligands by its first dose": [0, 0, 0, 0, 0.039, 0.21, 0.89], "at_275_°C_where_the_cycles_give_no_growth": {"left_on_each_nm2": {"O*": 15, "N*": 8.1, "MoCpN(CO)2*": 0.094}, "most_limiting_step": "2 N* → N2*, in the dose and purge of MoCp(CO)2(NO). Its barrier on the bare face is 2.63 eV. Made ten times faster both ways, it raises the growth a few cycles later from 0.071 to 0.18, the most of 36 tried that pile up no residue. Over the last 20 of 200 more cycles the mean growth is 0.53 with that haste, and 0.071 without."}}, "RPBE": {"outcomes": {"50 to 275 °C": "no growth of Mo, with solid Mo4O11 favoured", "300 °C": "self-limited growth, with solid Mo4O11 favoured", "325 to 650 °C": "self-limited growth"}, "°C": [100, 150, 200, 250, 300, 350, 400], "Mo in a cycle": [0, 0, 0.008, 0, 0.17, 0.97, 1.7], "Mo from the precursor alone, with no sink for its carbon": [0, 0, 0, 0, 0, 0, 0], "Mo from the precursor alone, if its residues can form solids, and its carbon graphite, with no barrier": [0, 0, 0, 0, 0, 0, 0], "still_changing_in_the_last_cycle": "225 °C", "earlier_cycles_that_did_grow_where_the_last_doesn't,_if_ten_or_more": {"275 °C": 10}, "where_the_layer_swings_from_cycle_to_cycle_so_that_the_last_ones'_mean_is_given": "325 °C", "C left in broken ligands by its first dose": [0, 0, 0, 0.0097, 0.096, 0.54, 2.1], "at_275_°C_where_the_cycles_give_no_growth": {"left_on_each_nm2": {"O*": 14, "N*": 3.8, "MoCpN(CO)*": 1.4}, "most_limiting_step": "The face is still slowly filling with C and O, of which the doses remove less than they bring."}}, "rev-vdW-DF2, if every adsorbate crowds every other": {"50 to 650 °C": "no growth of Mo, with solid MoO2 favoured"}}, "one_simulated_cycle": {"about": "The mean of the last 40 of the 100 cycles, which swing, of rev-vdW-DF2's simulation at 375 °C, on each nm². Only the largest amounts are given.", "doses": [{"dose": "MoCp(CO)2(NO)", "gases_given_off_less_taken_up": {"CO(g)": 2.2, "MoCp(CO)2(NO)(g)": -1.8, "CO2(g)": 0.58, "N2(g)": 0.57, "H2(g)": 0.31, "CpH(g)": 0.014}, "left_after_its_purge": {"O*": 14, "C2*": 1.7, "MoCpN(CO)*": 1.3, "N*": 1.1, "MoCpN(CO)2*": 0.42, "C*": 0.33}}, {"dose": "O2", "gases_given_off_less_taken_up": {"O2(g)": -8.9, "CO2(g)": 8.3, "H2(g)": 1.4, "NO(g)": 0.54, "MoCp(CO)2(NO)(g)": 0.15, "CO(g)": 0.012}, "left_after_its_purge": {"O*": 16, "N*": 2.0, "MoO(Cp)*": 0.98, "NO*": 0.11}}, {"dose": "H2", "gases_given_off_less_taken_up": {"H2(g)": 1.2, "H2O(g)": 1.2, "CO2(g)": 0.54, "CO(g)": 0.084}, "left_after_its_purge": {"O*": 14, "N*": 2.1, "C2*": 1.7, "C*": 0.87}}]}, "simulated_window_up_to_400_°C": {"rev-vdW-DF2": "325 to 400 °C", "r²SCAN+rVV10": "400 °C", "optB88-vdW": "325 to 400 °C", "RPBE": "325 to 400 °C", "agreement": "All have one, and share 400 °C.", "rev-vdW-DF2, if every adsorbate crowds every other": "none", "what the precursor's own deposition leaves of each window if its carbon can also become graphite with no barrier": {"rev-vdW-DF2": "325 to 400 °C", "r²SCAN+rVV10": "400 °C", "optB88-vdW": "325 to 400 °C", "RPBE": "325 to 400 °C"}, "caveat": "Within rev-vdW-DF2's window, a long dose of the precursor by itself favours solid C. It might go on decomposing on that solid, which the model can't show, so a real window may end far lower.", "solids_within_a_cycle": "At 375 °C, in most or all of the last cycles, rev-vdW-DF2 favours solid C after MoCp(CO)2(NO), by 0.91 eV an atom; and MoO2 after O2, by 1.53 eV an atom. The model keeps such atoms on top, for another dose to remove, so a real film may be less pure, or that solid.", "self-limited growth, without the window's other conditions": {"rev-vdW-DF2": "300 to 400 °C", "r²SCAN+rVV10": "325 to 400 °C", "optB88-vdW": "300 to 400 °C", "RPBE": "300 to 400 °C"}}}